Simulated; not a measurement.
{"formula": "Yb2AmNbO6", "space_group": "Pc", "property": "Bader charges", "method": {"name": "r²SCAN, with Bader's analysis of the density", "program": "our DFT code", "known_error": "In our tests on over 100 crystals, our DFT code's and VASP's mean charges of an element differed by 0.01 e in the median, and by about 0.3 e at most, in perchlorates, where our DFT code's match a calculation with all the electrons."}, "notes": ["A Bader charge is not an oxidation state: in a salt it's usually smaller, and in an alloy it also counts how the atoms share the space.", "Our own script averages the atoms' charges, and gives any maximum of the density on a bond between two like atoms of a non-metal or metalloid to those atoms.", "Electrons between the atoms, as in an electride, count as an atom's unless the density has a maximum there.", "The values leave out spin–orbit coupling.", "The remaining notes are on the crystal's structure and ground state.", "One compound that might be among its lowest competing phases, Yb₅Am₁₁O₂₄ (structure by analogy, space group P1, with 40 atoms in its primitive cell), went uncalculated, so the energy above the hull may be too low.", "Nearly all the compounds of Am from which the hull is built are copies of like elements' compounds, so a missing competing phase is likelier than usual.", "r²SCAN binds trivalent Yb too weakly, by about 0.6 eV for each Yb atom beyond its usual error, and divalent YbCl₂ by 0.4, in our tests against measurement. It also puts Yb's filled 4f levels too high, which narrows the gap of a compound of divalent Yb or closes it.", "A partly filled 5f shell has several states in r²SCAN, and a calculation can end in one that is up to 0.1 eV per atom above the lowest, with another gap and another ranking of the magnetic orders. In our tests against measurement, r²SCAN bound trivalent americium too weakly, by about 0.8 eV for each Am atom, and tetravalent by 0.4. So it can make americium divalent where it really isn't.", "The ground state's moments on americium are the spins alone, without the orbital moments that spin–orbit coupling brings. In trivalent americium, the usual kind, the orbital moment cancels the spin, so americium may really have no moment.", "r²SCAN puts the filled 5f levels of americium too high and the empty ones too low, which can close a gap, and then makes its magnetic order unreliable.", "r²SCAN can give a metal moments that are too large, or that the real one lacks, and can choose the wrong order."], "caution": "The crystal's structure or ground state is in some doubt; see the notes after the results.", "values": {"mean_charges_e": {"Yb": 1.86, "Am": 1.72, "Nb": 2.75, "O": -1.36}, "mean_basin_volumes_Å3": {"Yb": 13.2, "Am": 18.9, "Nb": 9.2, "O": 13.2}}, "structure": {"cell": {"a": 5.623, "b": 5.865, "c": 9.868, "beta": 124.92}, "sites": [["Yb", "2a", 0, 0.1847, 0], ["Yb", "2a", 0.2257, 0.2543, 0.7491], ["Am", "2a", 0.4549, 0.303, 0.4963], ["Nb", "2a", 0.7224, 0.2519, 0.2466], ["O", "2a", 0.0576, 0.052, 0.3052], ["O", "2a", 0.3679, 0.4279, 0.187], ["O", "2a", 0.4631, 0.0251, 0.6802], ["O", "2a", 0.6223, 0.2876, 0.0158], ["O", "2a", 0.8514, 0.1996, 0.4817], ["O", "2a", 0.9584, 0.4581, 0.8148]], "relaxed_in": "r²SCAN", "starting_structure": "a guess, made by putting other elements into another crystal's structure, with its cell estimated from like compounds, by learned potentials and a fit to DFT's volumes"}, "ground_state": {"method": "r²SCAN", "program": "our DFT code", "energy_above_hull_meV_per_atom": 21, "magnetic_order": "ferromagnetic"}, "notes_on_the_results": {"notes": ["The remaining notes are on the crystal's structure and ground state.", "With an open 4f shell on Yb, the crystal may really have a gap: in our tests r²SCAN left none in NaYbS₂, to which HSE06 gave 2.2 eV.", "Spin–orbit coupling takes the ground state's density of states at the Fermi level from 0.78 to 1.04 per eV per atom. So large a change may come from a sharp peak, and is then unreliable."]}, "run_times": {"this_property": ["Our DFT code, r²SCAN single point with Bader charges, with its SCF unconverged (20 atoms, 360 k-points, spin-polarised): 22 min on 16 vCPUs (Intel Xeon).", "Our DFT code, r²SCAN single point with Bader charges (20 atoms, 360 k-points, spin-polarised): 14 min on 32 vCPUs (Intel Xeon).", "Together these used 13 vCPU-hours."]}}